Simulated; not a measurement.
{"pair": "Mg–Cr", "atomic_numbers": [12, 24], "series": ["Short-range repulsion between Mg and another atom", "Short-range repulsion between Cr and another atom"], "about": "The energy of two neutral atoms as they're pushed together, over that of the separate atoms in the same method. It sets how an ion scatters and slows in plasma etching, sputtering and implantation. Each value is that of the lowest electronic state found with the nuclei at rest. A real collision can be too fast to stay in that state, and can eject electrons, and in a solid the neighbours change the last few eV.", "method": "All-electron calculations in PySCF, spin-unrestricted, with scalar relativity (spin-free X2C), Gaussian nuclei, density fitting and no spin–orbit coupling. The basis is Dyall's uncontracted all-electron triple-zeta one, to which we added even-tempered diffuse functions, and d and f functions in its gaps. It has no counterpoise correction. Of the functionals, r²SCAN is the main one, and only ωB97M-V has a term for dispersion.", "search": "At each distance r²SCAN searched the spins and the numbers of filled σ, π, δ and φ orbitals, in the like double-zeta basis, with real orbitals and the symmetry C2v. It moved one electron at a time, tried the neighbouring distances' configurations and orbitals, and tried opposite spins on the two atoms. The other methods ranked up to twelve of its configurations within 2 eV of its lowest, in that basis. Its own lowest few and each of theirs were then run in the triple-zeta basis, where each method gives its lowest. They all start from r²SCAN's orbitals, so they can miss a state that it puts higher or lacks, as where Hartree–Fock would part the two spins further, or slide into another of the same symmetry. No solution's stability was tested, so one may be a saddle point, and too high. For each free atom, up to eight within 2 eV were run in every method. A d-block atom was also run from every high-spin filling of its s and d orbitals, and of their hybrids. Under about 100 eV, Hartree–Fock then made a like search of its own for the pair, and gives the lower of its two results. MP2 and CCSD(T) weren't run on that search's states.", "correlated_methods": "CCSD(T) is unrestricted MP2 in the triple-zeta basis, plus the difference between CCSD(T) and MP2 in the double-zeta one, without its highest empty orbitals. For the pair it's the lowest over the configurations that are lowest in r²SCAN, ωB97M-V or MP2. A run with an amplitude over 0.6 has broken down, and isn't counted, for the pair or for an atom. CCSD(T) also needs the same Hartree–Fock determinant in both bases. So under 100 eV it isn't given where a jump in the difference between their MP2 correlation energies suggests otherwise, as at about 0.2% of points. MP2 and CCSD(T) correlate all 36 electrons.", "formulas": "ZBL, Kr–C and Molière aren't calculations of this pair. They're the general screened Coulomb formulas that simulators of sputtering and implantation use, with the last two on Firsov's screening length, as in SDTrimSP's manual (Mutzke et al., report IPP 2019-02).", "numerical_checks": "A sample of 89 pairs was searched again, about twice as widely. Atoms with open d shells are the hardest to search, and there is one such atom in 39 of those pairs, and two in 14. Of the sample's 1845 distances, the second search was over 0.05 eV lower at 5 (at worst by 0.08 eV, for Mg–La at 2.2 Å, or 4% of its energy of 2.11 eV), and the first at 4 (at worst by 0.12 eV, for Br–Zr at 2 Å, or 7.1% of its energy of -1.67 eV). At 24 test geometries of 12 pairs, a much finer grid, exact integrals on the same density, and dropping fewer nearly dependent functions each moved r²SCAN's repulsion by at most 0.004 eV, and at most 0.7%.", "lab_check": "This sort of pair hasn't been checked against measurements, which we have only for pairs of noble gases. Pairs of noble gases missed our check against 26 curves of 14 pairs, which were fitted to the scattering of fast beams between 1954 and 1974, and mostly come from one review (Leonas, Sov. Phys. Usp. 15, 266 (1973)). At the middles of those curves, from 0.4 to 78 eV, r²SCAN's closest approach is off by a mean 5.4% (the mark was 5%, the signed mean is +3.7% and the worst 13%), CCSD(T)'s by 5.4% and the ZBL formula's by 9.7%. In its changes between pairs, of a mean 0.61 Å, r²SCAN is off by 21% (the mark was a third), with the right sign in 219 of the 222 over 0.1 Å.", "free_atoms_in_r²SCAN": {"Mg": {"spin": 0, "highest_filled_level_eV": -4.82}, "Cr": {"spin": 6, "highest_filled_level_eV": -3.82}}, "energies_eV": [{"distance_Å": 0.15, "r²SCAN": 9995.7, "LDA": 9981.8, "PBE0": 9994.2, "ωB97M-V": 9997.7, "Hartree–Fock": 10003.7, "MP2": 9996.5, "CCSD(T)": 9997.2, "ZBL": 9836.0, "Kr–C": 10052.1, "Molière": 9637.9}, {"distance_Å": 0.2, "r²SCAN": 5701.2, "LDA": 5689.6, "PBE0": 5699.7, "ωB97M-V": 5702.6, "Hartree–Fock": 5706.0, "MP2": 5700.5, "CCSD(T)": 5701.1, "ZBL": 5685.4, "Kr–C": 5872.1, "Molière": 5663.6}, {"distance_Å": 0.25, "r²SCAN": 3589.7, "LDA": 3579.0, "PBE0": 3588.0, "ωB97M-V": 3590.6, "Hartree–Fock": 3593.5, "MP2": 3588.6, "CCSD(T)": 3589.1, "ZBL": 3567.2, "Kr–C": 3739.3, "Molière": 3654.3}, {"distance_Å": 0.3, "r²SCAN": 2443.6, "LDA": 2434.1, "PBE0": 2442.1, "ωB97M-V": 2444.5, "Hartree–Fock": 2447.8, "MP2": 2443.0, "CCSD(T)": 2443.5, "ZBL": 2364.7, "Kr–C": 2517.8, "Molière": 2513.2}, {"distance_Å": 0.35, "r²SCAN": 1685.5, "LDA": 1677.2, "PBE0": 1684.2, "ωB97M-V": 1685.9, "Hartree–Fock": 1690.1, "MP2": 1684.7, "CCSD(T)": 1685.4, "ZBL": 1632.3, "Kr–C": 1763.2, "Molière": 1809.3}, {"distance_Å": 0.4, "r²SCAN": 1168.5, "LDA": 1161.8, "PBE0": 1167.5, "ωB97M-V": 1168.9, "Hartree–Fock": 1171.9, "MP2": 1167.4, "CCSD(T)": 1168.0, "ZBL": 1163.0, "Kr–C": 1271.6, "Molière": 1346.8}, {"distance_Å": 0.45, "r²SCAN": 830.9, "LDA": 825.1, "PBE0": 830.1, "ωB97M-V": 831.1, "Hartree–Fock": 833.9, "MP2": 829.7, "CCSD(T)": 830.3, "ZBL": 850.1, "Kr–C": 938.5, "Molière": 1027.9}, {"distance_Å": 0.5, "r²SCAN": 607.6, "LDA": 602.4, "PBE0": 606.9, "ωB97M-V": 607.7, "Hartree–Fock": 610.7, "MP2": 606.7, "CCSD(T)": 607.1, "ZBL": 634.6, "Kr–C": 706.0, "Molière": 799.5}, {"distance_Å": 0.6, "r²SCAN": 352.4, "LDA": 347.7, "PBE0": 352.0, "ωB97M-V": 352.3, "Hartree–Fock": 356.2, "MP2": 352.1, "CCSD(T)": 352.4, "ZBL": 371.9, "Kr–C": 418.2, "Molière": 503.6}, {"distance_Å": 0.7, "r²SCAN": 223.7, "LDA": 219.4, "PBE0": 223.4, "ωB97M-V": 223.6, "Hartree–Fock": 228.9, "MP2": 223.8, "CCSD(T)": 224.1, "ZBL": 229.5, "Kr–C": 260.0, "Molière": 329.1}, {"distance_Å": 0.8, "r²SCAN": 148.8, "LDA": 145.0, "PBE0": 148.7, "ωB97M-V": 148.8, "Hartree–Fock": 154.5, "MP2": 148.6, "CCSD(T)": 149.2, "ZBL": 147.1, "Kr–C": 167.9, "Molière": 220.4}, {"distance_Å": 0.9, "r²SCAN": 98.7, "LDA": 95.33, "PBE0": 98.57, "ωB97M-V": 98.73, "Hartree–Fock": 102.3, "MP2": 98.39, "CCSD(T)": 98.81, "ZBL": 97.16, "Kr–C": 111.6, "Molière": 150.3}, {"distance_Å": 1.0, "r²SCAN": 64.13, "LDA": 62.06, "PBE0": 64.21, "ωB97M-V": 64.51, "Hartree–Fock": 67.29, "MP2": 64.38, "CCSD(T)": 64.43, "ZBL": 65.69, "Kr–C": 75.96, "Molière": 103.8}, {"distance_Å": 1.1, "r²SCAN": 42.11, "LDA": 39.88, "PBE0": 42.08, "ωB97M-V": 42.09, "Hartree–Fock": 44.36, "MP2": 41.82, "CCSD(T)": 42.14, "ZBL": 45.3, "Kr–C": 52.68, "Molière": 72.47}, {"distance_Å": 1.2, "r²SCAN": 27.92, "LDA": 25.96, "PBE0": 28.12, "ωB97M-V": 27.9, "Hartree–Fock": 29.64, "MP2": 27.66, "CCSD(T)": 27.92, "ZBL": 31.77, "Kr–C": 37.09, "Molière": 51.02}, {"distance_Å": 1.3, "r²SCAN": 19.13, "LDA": 17.57, "PBE0": 19.41, "ωB97M-V": 19.23, "Hartree–Fock": 20.38, "MP2": 19.29, "CCSD(T)": 19.2, "ZBL": 22.61, "Kr–C": 26.42, "Molière": 36.17}, {"distance_Å": 1.4, "r²SCAN": 13.36, "LDA": 12.2, "PBE0": 13.64, "ωB97M-V": 13.62, "Hartree–Fock": 14.44, "MP2": 13.45, "CCSD(T)": 13.36, "ZBL": 16.32, "Kr–C": 19.01, "Molière": 25.8}, {"distance_Å": 1.5, "r²SCAN": 9.579, "LDA": 8.619, "PBE0": 9.747, "ωB97M-V": 9.692, "Hartree–Fock": 10.5, "MP2": 9.574, "CCSD(T)": 9.477, "ZBL": 11.92, "Kr–C": 13.78, "Molière": 18.49}, {"distance_Å": 1.6, "r²SCAN": 6.877, "LDA": 6.206, "PBE0": 7.027, "ωB97M-V": 6.971, "Hartree–Fock": 7.801, "MP2": 6.897, "CCSD(T)": 6.799, "ZBL": 8.811, "Kr–C": 10.06, "Molière": 13.32}, {"distance_Å": 1.8, "r²SCAN": 3.475, "LDA": 2.941, "PBE0": 3.599, "ωB97M-V": 3.571, "Hartree–Fock": 4.463, "MP2": 3.558, "CCSD(T)": 3.461, "ZBL": 4.966, "Kr–C": 5.445, "Molière": 6.984}, {"distance_Å": 2.0, "r²SCAN": 1.56, "LDA": 1.073, "PBE0": 1.67, "ωB97M-V": 1.686, "Hartree–Fock": 2.583, "MP2": 1.694, "CCSD(T)": 1.6, "ZBL": 2.905, "Kr–C": 2.993, "Molière": 3.709}, {"distance_Å": 2.2, "r²SCAN": 0.477, "LDA": 0.065, "PBE0": 0.587, "ωB97M-V": 0.651, "Hartree–Fock": 1.464, "MP2": 0.665, "CCSD(T)": 0.569, "ZBL": 1.754, "Kr–C": 1.665, "Molière": 1.989}, {"distance_Å": 2.4, "r²SCAN": -0.103, "LDA": -0.43, "PBE0": 0.012, "ωB97M-V": 0.119, "Hartree–Fock": 0.796, "MP2": 0.134, "CCSD(T)": 0.037, "ZBL": 1.087, "Kr–C": 0.935, "Molière": 1.076}, {"distance_Å": 2.6, "r²SCAN": -0.374, "LDA": -0.628, "PBE0": -0.262, "ωB97M-V": -0.123, "Hartree–Fock": 0.409, "MP2": -0.111, "CCSD(T)": -0.205, "ZBL": 0.688, "Kr–C": 0.529, "Molière": 0.586}], "closest_approach": {"about": "The turning point of a head-on collision with that energy in the centre-of-mass frame, by interpolating each method's energies.", "values": [{"energy_eV": 1, "distance_Å": {"r²SCAN": 2.088, "LDA": 2.011, "PBE0": 2.109, "ωB97M-V": 2.118, "Hartree–Fock": 2.327, "MP2": 2.12, "CCSD(T)": 2.101, "ZBL": 2.436, "Kr–C": 2.377, "Molière": 2.424}, "formulas'_errors_in_%_of_r²SCAN's_distance": {"ZBL": 16.6, "Kr–C": 13.8, "Molière": 16.1}, "of_the_methods_but_Hartree–Fock": {"spread_in_%_of_r²SCAN's_distance": 5.2, "against_ZBL": "all stop the atoms closer together"}}, {"energy_eV": 3, "distance_Å": {"r²SCAN": 1.84, "LDA": 1.795, "PBE0": 1.851, "ωB97M-V": 1.849, "Hartree–Fock": 1.946, "MP2": 1.849, "CCSD(T)": 1.84, "ZBL": 1.988, "Kr–C": 1.999, "Molière": 2.068}, "formulas'_errors_in_%_of_r²SCAN's_distance": {"ZBL": 8.0, "Kr–C": 8.7, "Molière": 12.4}, "of_the_methods_but_Hartree–Fock": {"spread_in_%_of_r²SCAN's_distance": 3.0, "against_ZBL": "all stop the atoms closer together"}}, {"energy_eV": 10, "distance_Å": {"r²SCAN": 1.487, "LDA": 1.457, "PBE0": 1.492, "ωB97M-V": 1.491, "Hartree–Fock": 1.516, "MP2": 1.487, "CCSD(T)": 1.484, "ZBL": 1.558, "Kr–C": 1.602, "Molière": 1.688}, "formulas'_errors_in_%_of_r²SCAN's_distance": {"ZBL": 4.8, "Kr–C": 7.7, "Molière": 13.5}, "of_the_methods_but_Hartree–Fock": {"spread_in_%_of_r²SCAN's_distance": 2.4, "against_ZBL": "all stop the atoms closer together"}}, {"energy_eV": 30, "distance_Å": {"r²SCAN": 1.182, "LDA": 1.166, "PBE0": 1.183, "ωB97M-V": 1.182, "Hartree–Fock": 1.197, "MP2": 1.179, "CCSD(T)": 1.182, "ZBL": 1.217, "Kr–C": 1.262, "Molière": 1.355}, "formulas'_errors_in_%_of_r²SCAN's_distance": {"ZBL": 2.9, "Kr–C": 6.8, "Molière": 14.7}, "of_the_methods_but_Hartree–Fock": {"spread_in_%_of_r²SCAN's_distance": 1.5, "against_ZBL": "all stop the atoms closer together"}}, {"energy_eV": 100, "distance_Å": {"r²SCAN": 0.897, "LDA": 0.889, "PBE0": 0.897, "ωB97M-V": 0.897, "Hartree–Fock": 0.905, "MP2": 0.896, "CCSD(T)": 0.897, "ZBL": 0.893, "Kr–C": 0.928, "Molière": 1.01}, "formulas'_errors_in_%_of_r²SCAN's_distance": {"ZBL": -0.4, "Kr–C": 3.5, "Molière": 12.6}, "of_the_methods_but_Hartree–Fock": {"spread_in_%_of_r²SCAN's_distance": 0.9, "against_ZBL": "they disagree on the sign"}}, {"energy_eV": 300, "distance_Å": {"r²SCAN": 0.634, "LDA": 0.63, "PBE0": 0.633, "ωB97M-V": 0.634, "Hartree–Fock": 0.637, "MP2": 0.634, "CCSD(T)": 0.634, "ZBL": 0.643, "Kr–C": 0.669, "Molière": 0.723}, "formulas'_errors_in_%_of_r²SCAN's_distance": {"ZBL": 1.5, "Kr–C": 5.6, "Molière": 14.0}, "of_the_methods_but_Hartree–Fock": {"spread_in_%_of_r²SCAN's_distance": 0.5, "against_ZBL": "all stop the atoms closer together"}}, {"energy_eV": 1000, "distance_Å": {"r²SCAN": 0.4224, "LDA": 0.4214, "PBE0": 0.4222, "ωB97M-V": 0.4224, "Hartree–Fock": 0.4228, "MP2": 0.4222, "CCSD(T)": 0.4223, "ZBL": 0.4236, "Kr–C": 0.4393, "Molière": 0.4553}, "formulas'_errors_in_%_of_r²SCAN's_distance": {"ZBL": 0.3, "Kr–C": 4.0, "Molière": 7.8}, "of_the_methods_but_Hartree–Fock": {"spread_in_%_of_r²SCAN's_distance": 0.2, "against_ZBL": "all stop the atoms closer together"}}, {"energy_eV": 3000, "distance_Å": {"r²SCAN": 0.2727, "LDA": 0.2722, "PBE0": 0.2726, "ωB97M-V": 0.2727, "Hartree–Fock": 0.2728, "MP2": 0.2726, "CCSD(T)": 0.2726, "ZBL": 0.2704, "Kr–C": 0.2771, "Molière": 0.2755}, "formulas'_errors_in_%_of_r²SCAN's_distance": {"ZBL": -0.8, "Kr–C": 1.6, "Molière": 1.0}, "of_the_methods_but_Hartree–Fock": {"spread_in_%_of_r²SCAN's_distance": 0.2, "against_ZBL": "all stop the atoms farther apart"}}]}, "momentum_transfer_cross_section": {"about": "The classical scattering integral of 1 − cos θ over the impact area, at that energy in the centre-of-mass frame, by our own quadrature. A calculated curve counts only where it's positive, so the pair's attraction is left out. The nuclear stopping is the energy that the moving atom loses to one at rest, integrated over the impact area, and so is that area times half its loss in a head-on collision. It's for the elements' mean masses, and leaves out electronic stopping.", "values": [{"energy_eV": 100, "area_Å²": {"r²SCAN": 3.02, "LDA": 2.97, "PBE0": 3.02, "ωB97M-V": 3.02, "Hartree–Fock": 3.07, "MP2": 3.01, "CCSD(T)": 3.02, "ZBL": 3.05, "Kr–C": 3.3, "Molière": 3.89}, "formulas'_errors_in_%_of_r²SCAN's_area": {"ZBL": 1.1, "Kr–C": 9.5, "Molière": 28.9}, "nuclear_stopping": {"Mg on Cr": {"energy_in_the_laboratory_eV": 147, "eV_Å²": {"r²SCAN": 192.0, "ZBL": 194.0}}, "Cr on Mg": {"energy_in_the_laboratory_eV": 314, "eV_Å²": {"r²SCAN": 411.0, "ZBL": 416.0}}}}, {"energy_eV": 300, "area_Å²": {"r²SCAN": 1.64, "LDA": 1.62, "PBE0": 1.64, "ωB97M-V": 1.64, "Hartree–Fock": 1.67, "MP2": 1.64, "CCSD(T)": 1.65, "ZBL": 1.65, "Kr–C": 1.78, "Molière": 2.11}, "formulas'_errors_in_%_of_r²SCAN's_area": {"ZBL": 0.3, "Kr–C": 8.5, "Molière": 28.4}, "nuclear_stopping": {"Mg on Cr": {"energy_in_the_laboratory_eV": 440, "eV_Å²": {"r²SCAN": 314.0, "ZBL": 315.0}}, "Cr on Mg": {"energy_in_the_laboratory_eV": 942, "eV_Å²": {"r²SCAN": 672.0, "ZBL": 674.0}}}}, {"energy_eV": 1000, "area_Å²": {"r²SCAN": 0.736, "LDA": 0.732, "PBE0": 0.735, "ωB97M-V": 0.736, "Hartree–Fock": 0.739, "MP2": 0.735, "CCSD(T)": 0.736, "ZBL": 0.754, "Kr–C": 0.814, "Molière": 0.913}, "formulas'_errors_in_%_of_r²SCAN's_area": {"ZBL": 2.4, "Kr–C": 10.5, "Molière": 24.1}, "nuclear_stopping": {"Mg on Cr": {"energy_in_the_laboratory_eV": 1467, "eV_Å²": {"r²SCAN": 469.0, "ZBL": 480.0}}, "Cr on Mg": {"energy_in_the_laboratory_eV": 3139, "eV_Å²": {"r²SCAN": 1000.0, "ZBL": 1030.0}}}}, {"energy_eV": 3000, "area_Å²": {"r²SCAN": 0.334, "LDA": 0.333, "PBE0": 0.334, "ωB97M-V": 0.334, "Hartree–Fock": 0.334, "MP2": 0.334, "CCSD(T)": 0.334, "ZBL": 0.328, "Kr–C": 0.349, "Molière": 0.361}, "formulas'_errors_in_%_of_r²SCAN's_area": {"ZBL": -1.7, "Kr–C": 4.7, "Molière": 8.1}, "nuclear_stopping": {"Mg on Cr": {"energy_in_the_laboratory_eV": 4402, "eV_Å²": {"r²SCAN": 638.0, "ZBL": 627.0}}, "Cr on Mg": {"energy_in_the_laboratory_eV": 9418, "eV_Å²": {"r²SCAN": 1370.0, "ZBL": 1340.0}}}}]}, "electronic_states": {"about": "In r²SCAN. The screening is the energy as a share of the bare nuclei's repulsion. The spin is the excess of electrons with one spin over those with the other, or 2S. Where S² is well over S(S + 1), the determinant mixes several spin states, and its spin needn't be the true ground state's. Other methods' spins are given where their lowest configuration's differs. A dipole is positive if the second atom's end is. The next configuration's energy is over the lowest's, and is given only where one that was run lies within 1 eV. It has to differ in its numbers of σ, π, δ or φ electrons, or of doubly filled orbitals.", "values": [{"distance_Å": 0.15, "screening": 0.362, "electrons": "17 σ, 15 π, 4 δ", "spin": 2, "S²": 2.03, "highest_filled_level_eV": -5.14, "dipole_D": -0.11, "next_configuration_eV": 0.1, "starts_tried": 10}, {"distance_Å": 0.2, "screening": 0.275, "electrons": "17 σ, 15 π, 4 δ", "spin": 2, "S²": 2.02, "highest_filled_level_eV": -4.95, "dipole_D": 0.69, "next_configuration_eV": 0.58, "starts_tried": 11}, {"distance_Å": 0.25, "screening": 0.216, "electrons": "17 σ, 15 π, 4 δ", "spin": 2, "S²": 2.01, "highest_filled_level_eV": -5.09, "dipole_D": 1.09, "starts_tried": 11}, {"distance_Å": 0.3, "screening": 0.177, "electrons": "17 σ, 15 π, 4 δ", "spin": 2, "S²": 2.01, "highest_filled_level_eV": -5.34, "dipole_D": 0.88, "next_configuration_eV": 0.68, "starts_tried": 10}, {"distance_Å": 0.35, "screening": 0.142, "electrons": "18 σ, 14 π, 4 δ", "spin": 2, "S²": 2.01, "highest_filled_level_eV": -4.34, "dipole_D": 4.43, "starts_tried": 12}, {"distance_Å": 0.4, "screening": 0.113, "electrons": "18 σ, 14 π, 4 δ", "spin": 2, "S²": 2.02, "highest_filled_level_eV": -4.76, "dipole_D": 4.34, "starts_tried": 12}, {"distance_Å": 0.45, "screening": 0.0902, "electrons": "18 σ, 14 π, 4 δ", "spin": 2, "S²": 2.02, "highest_filled_level_eV": -5.23, "dipole_D": 3.98, "starts_tried": 13}, {"distance_Å": 0.5, "screening": 0.0733, "electrons": "18 σ, 14 π, 4 δ", "spin": 2, "S²": 2.03, "highest_filled_level_eV": -5.57, "dipole_D": 3.5, "starts_tried": 13}, {"distance_Å": 0.6, "screening": 0.051, "electrons": "18 σ, 14 π, 4 δ", "spin": 2, "S²": 2.02, "highest_filled_level_eV": -5.5, "dipole_D": 2.55, "starts_tried": 13}, {"distance_Å": 0.7, "screening": 0.0378, "electrons": "18 σ, 14 π, 4 δ", "spin": 2, "S²": 2.02, "highest_filled_level_eV": -5.4, "dipole_D": 1.52, "starts_tried": 17}, {"distance_Å": 0.8, "screening": 0.0287, "electrons": "18 σ, 14 π, 4 δ", "spin": 2, "S²": 2.02, "highest_filled_level_eV": -4.64, "dipole_D": 0.18, "starts_tried": 20}, {"distance_Å": 0.9, "screening": 0.0214, "electrons": "18 σ, 14 π, 4 δ", "spin": 2, "S²": 2.02, "highest_filled_level_eV": -2.49, "dipole_D": -0.58, "spin_in_other_methods": {"Hartree–Fock": 4}, "next_configuration_eV": 0.01, "starts_tried": 21}, {"distance_Å": 1.0, "screening": 0.0155, "electrons": "19 σ, 14 π, 3 δ", "spin": 4, "S²": 6.01, "highest_filled_level_eV": -3.15, "dipole_D": 2.78, "next_configuration_eV": 0.37, "starts_tried": 28}, {"distance_Å": 1.1, "screening": 0.0112, "electrons": "19 σ, 15 π, 2 δ", "spin": 4, "S²": 6.03, "highest_filled_level_eV": -3.0, "dipole_D": 3.6, "spin_in_other_methods": {"LDA": 2, "Hartree–Fock": 6, "MP2": 2}, "next_configuration_eV": 0.03, "starts_tried": 22}, {"distance_Å": 1.2, "screening": 0.00808, "electrons": "18 σ, 16 π, 2 δ", "spin": 2, "S²": 2.35, "highest_filled_level_eV": -2.81, "dipole_D": 1.07, "spin_in_other_methods": {"Hartree–Fock": 6}, "next_configuration_eV": 0.14, "starts_tried": 23}, {"distance_Å": 1.3, "screening": 0.006, "electrons": "19 σ, 15 π, 2 δ", "spin": 4, "S²": 6.36, "highest_filled_level_eV": -3.08, "dipole_D": 0.46, "spin_in_other_methods": {"LDA": 2, "ωB97M-V": 2, "Hartree–Fock": 6, "MP2": 6, "CCSD(T)": 6}, "next_configuration_eV": 0.12, "starts_tried": 20}, {"distance_Å": 1.4, "screening": 0.00451, "electrons": "19 σ, 15 π, 2 δ", "spin": 4, "S²": 6.45, "highest_filled_level_eV": -3.03, "dipole_D": 0.62, "spin_in_other_methods": {"ωB97M-V": 6, "Hartree–Fock": 6, "MP2": 6, "CCSD(T)": 6}, "next_configuration_eV": 0.11, "starts_tried": 20}, {"distance_Å": 1.5, "screening": 0.00346, "electrons": "19 σ, 15 π, 2 δ", "spin": 4, "S²": 6.54, "highest_filled_level_eV": -2.95, "dipole_D": 0.99, "spin_in_other_methods": {"PBE0": 6, "ωB97M-V": 6, "Hartree–Fock": 6, "MP2": 6, "CCSD(T)": 6}, "next_configuration_eV": 0.0, "starts_tried": 20}, {"distance_Å": 1.6, "screening": 0.00265, "electrons": "20 σ, 14 π, 2 δ", "spin": 6, "S²": 12.02, "highest_filled_level_eV": -3.57, "dipole_D": 0.2, "spin_in_other_methods": {"LDA": 4}, "next_configuration_eV": 0.15, "starts_tried": 21}, {"distance_Å": 1.8, "screening": 0.00151, "electrons": "20 σ, 14 π, 2 δ", "spin": 6, "S²": 12.02, "highest_filled_level_eV": -3.6, "dipole_D": 0.4, "next_configuration_eV": 0.5, "starts_tried": 17}, {"distance_Å": 2.0, "screening": 0.000752, "electrons": "20 σ, 14 π, 2 δ", "spin": 6, "S²": 12.02, "highest_filled_level_eV": -3.65, "dipole_D": 0.52, "next_configuration_eV": 0.82, "starts_tried": 17}, {"distance_Å": 2.2, "screening": 0.000253, "electrons": "20 σ, 14 π, 2 δ", "spin": 6, "S²": 12.02, "highest_filled_level_eV": -3.73, "dipole_D": 0.57, "starts_tried": 17}, {"distance_Å": 2.4, "screening": -5.93e-05, "electrons": "20 σ, 14 π, 2 δ", "spin": 6, "S²": 12.02, "highest_filled_level_eV": -3.81, "dipole_D": 0.55, "starts_tried": 19}, {"distance_Å": 2.6, "screening": -0.000234, "electrons": "20 σ, 14 π, 2 δ", "spin": 6, "S²": 12.03, "highest_filled_level_eV": -3.89, "dipole_D": 0.5, "starts_tried": 19}]}, "convergence_with_the_basis": [{"distance_Å": 0.25, "r²SCAN_eV": {"double_zeta": 3628.9, "triple_zeta": 3589.7, "quadruple_zeta": 3587.9}, "triple_over_quadruple_in_%": 0.0}, {"distance_Å": 0.6, "r²SCAN_eV": {"double_zeta": 357.8, "triple_zeta": 352.4, "quadruple_zeta": 352.0}, "triple_over_quadruple_in_%": 0.1}, {"distance_Å": 1.2, "r²SCAN_eV": {"double_zeta": 28.04, "triple_zeta": 27.92, "quadruple_zeta": 27.91}, "triple_over_quadruple_in_%": 0.0}, {"distance_Å": 1.8, "r²SCAN_eV": {"double_zeta": 3.41, "triple_zeta": 3.475, "quadruple_zeta": 3.476}, "triple_over_quadruple_in_%": 0.0}], "against_VASP": {"about": "How close VASP's PAW files can come. These are other runs than those above: r²SCAN without spin and with Fermi smearing of 0.3 eV, for the pair and its atoms, so that both codes treat spin and occupations alike. The values are free energies. VASP had its PBE-made files, a cubic box of 11 Å and the stated cutoff. Its error is against PySCF with all electrons, and includes those of its frozen cores, its overlapping spheres, its cutoff and its box, and that of PySCF's basis. The box's reached 3.5% in tests with Cs, at 3 eV. VASP's error is given as a percentage only where the all-electron repulsion is over 3 eV. A null is a run that didn't converge or finish, as VASP's may not where its spheres overlap far.", "values": [{"distance_Å": 0.7, "all_electrons_eV": 219.3, "VASP_eV": {"Mg and Cr at 400 eV": 50.07, "Mg_pv and Cr_pv at 500 eV": 275.0, "Mg_sv_GW and Cr_sv_GW at 900 eV": 305.0}, "error_in_%": {"Mg and Cr at 400 eV": -77.2, "Mg_pv and Cr_pv at 500 eV": 25.4, "Mg_sv_GW and Cr_sv_GW at 900 eV": 39.1}}, {"distance_Å": 0.8, "all_electrons_eV": 144.7, "VASP_eV": {"Mg and Cr at 400 eV": 34.53, "Mg_pv and Cr_pv at 500 eV": 162.2, "Mg_sv_GW and Cr_sv_GW at 900 eV": 174.6}, "error_in_%": {"Mg and Cr at 400 eV": -76.1, "Mg_pv and Cr_pv at 500 eV": 12.1, "Mg_sv_GW and Cr_sv_GW at 900 eV": 20.6}}, {"distance_Å": 0.9, "all_electrons_eV": 94.84, "VASP_eV": {"Mg and Cr at 400 eV": 24.76, "Mg_pv and Cr_pv at 500 eV": 94.03, "Mg_sv_GW and Cr_sv_GW at 900 eV": 103.1}, "error_in_%": {"Mg and Cr at 400 eV": -73.9, "Mg_pv and Cr_pv at 500 eV": -0.8, "Mg_sv_GW and Cr_sv_GW at 900 eV": 8.7}}, {"distance_Å": 1.0, "all_electrons_eV": 60.55, "VASP_eV": {"Mg and Cr at 400 eV": 18.48, "Mg_pv and Cr_pv at 500 eV": 55.47, "Mg_sv_GW and Cr_sv_GW at 900 eV": 62.75}, "error_in_%": {"Mg and Cr at 400 eV": -69.5, "Mg_pv and Cr_pv at 500 eV": -8.4, "Mg_sv_GW and Cr_sv_GW at 900 eV": 3.6}}, {"distance_Å": 1.1, "all_electrons_eV": 38.01, "VASP_eV": {"Mg and Cr at 400 eV": 14.29, "Mg_pv and Cr_pv at 500 eV": 34.15, "Mg_sv_GW and Cr_sv_GW at 900 eV": 38.71}, "error_in_%": {"Mg and Cr at 400 eV": -62.4, "Mg_pv and Cr_pv at 500 eV": -10.2, "Mg_sv_GW and Cr_sv_GW at 900 eV": 1.8}}, {"distance_Å": 1.2, "all_electrons_eV": 23.9, "VASP_eV": {"Mg and Cr at 400 eV": 11.26, "Mg_pv and Cr_pv at 500 eV": 22.19, "Mg_sv_GW and Cr_sv_GW at 900 eV": 24.18}, "error_in_%": {"Mg and Cr at 400 eV": -52.9, "Mg_pv and Cr_pv at 500 eV": -7.2, "Mg_sv_GW and Cr_sv_GW at 900 eV": 1.2}}, {"distance_Å": 1.3, "all_electrons_eV": 15.28, "VASP_eV": {"Mg and Cr at 400 eV": 8.864, "Mg_pv and Cr_pv at 500 eV": 15.08, "Mg_sv_GW and Cr_sv_GW at 900 eV": 15.43}, "error_in_%": {"Mg and Cr at 400 eV": -42.0, "Mg_pv and Cr_pv at 500 eV": -1.3, "Mg_sv_GW and Cr_sv_GW at 900 eV": 1.0}}, {"distance_Å": 1.4, "all_electrons_eV": 9.983, "VASP_eV": {"Mg and Cr at 400 eV": 6.839, "Mg_pv and Cr_pv at 500 eV": 10.44, "Mg_sv_GW and Cr_sv_GW at 900 eV": 10.09}, "error_in_%": {"Mg and Cr at 400 eV": -31.5, "Mg_pv and Cr_pv at 500 eV": 4.6, "Mg_sv_GW and Cr_sv_GW at 900 eV": 1.1}}, {"distance_Å": 1.5, "all_electrons_eV": 6.628, "VASP_eV": {"Mg and Cr at 400 eV": 5.119, "Mg_pv and Cr_pv at 500 eV": 7.143, "Mg_sv_GW and Cr_sv_GW at 900 eV": 6.702}, "error_in_%": {"Mg and Cr at 400 eV": -22.8, "Mg_pv and Cr_pv at 500 eV": 7.8, "Mg_sv_GW and Cr_sv_GW at 900 eV": 1.1}}, {"distance_Å": 1.6, "all_electrons_eV": 4.387, "VASP_eV": {"Mg and Cr at 400 eV": 3.672, "Mg_pv and Cr_pv at 500 eV": 4.745, "Mg_sv_GW and Cr_sv_GW at 900 eV": 4.439}, "error_in_%": {"Mg and Cr at 400 eV": -16.3, "Mg_pv and Cr_pv at 500 eV": 8.1, "Mg_sv_GW and Cr_sv_GW at 900 eV": 1.2}}, {"distance_Å": 1.8, "all_electrons_eV": 1.687, "VASP_eV": {"Mg and Cr at 400 eV": 1.53, "Mg_pv and Cr_pv at 500 eV": 1.832, "Mg_sv_GW and Cr_sv_GW at 900 eV": 1.722}}, {"distance_Å": 2.0, "all_electrons_eV": 0.269, "VASP_eV": {"Mg and Cr at 400 eV": 0.233, "Mg_pv and Cr_pv at 500 eV": 0.362, "Mg_sv_GW and Cr_sv_GW at 900 eV": 0.302}}]}, "run_times": ["a free atom's levels in PySCF, in r²SCAN and then Hartree–Fock, to choose its frozen core, 2 runs (1 atoms): 2 to 7 s each on 16 vCPUs (AMD EPYC).", "all-electron runs of a free atom in PySCF: a search of its configurations in r²SCAN, and then LDA, PBE0, ωB97M-V, Hartree–Fock, MP2 and CCSD(T), 2 runs (1 atoms): 51 to 78 s each on 16 vCPUs (AMD EPYC, Intel Xeon).", "all-electron runs of the pair at each distance in PySCF: a search of its configurations in r²SCAN, and then LDA, PBE0, ωB97M-V, Hartree–Fock, MP2 and CCSD(T) (2 atoms): 5,667 s on 16 vCPUs (AMD EPYC).", "a search of the pair's configurations, in all-electron Hartree–Fock in PySCF (2 atoms): 411 s on 16 vCPUs (Intel Xeon).", "all-electron runs of a free atom in PySCF, from each high-spin filling of its s and d orbitals: r²SCAN, LDA, PBE0, ωB97M-V, Hartree–Fock, MP2 and CCSD(T) (1 atoms): 167 s on 16 vCPUs (AMD EPYC).", "all-electron r²SCAN single points without spin in PySCF, of the pair and its atoms (2 atoms): 136 s on 16 vCPUs (Intel Xeon)."]}